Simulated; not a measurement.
{"formula": "KNa2YSi6O15", "space_group": "Imma", "property": "point defect", "of": {"defect": "Al on Si's site", "site": ["Si", "16j", 0.1722, 0.1456, 0.4686]}, "method": {"name": "r²SCAN supercell at one k-point, searched from several starting structures in PBEsol, relaxed in VASP, given its energies by single points in our DFT code, corrected for its size, and set against HSE06's band edges", "program": "VASP 6.6.1 for the supercells' structures, with our DFT code for their energies, our DFT code for the band edges and the permittivity, and pydefect 0.10.1 for the correction", "known_error": "Twenty-four acceptors' levels were 0.26 eV from measured ones on average, and mostly too deep; formation energies were 0.5 eV off for Schottky and Frenkel pairs, nearly all in halides, and a like calculation of neutral oxygen vacancies was 0.8 eV off. All those tests but the oxygen vacancies' had VASP's energies for the supercells, and not our DFT code's. The cells weren't relaxed again in our DFT code, which would usually change the energies only slightly. A capture's relaxation and emission peak are more sensitive to that."}, "notes": ["Charges from +1 to −1 were calculated, in a supercell of 100 atoms whose images lie 10.1 Å apart. There, at one mean-value k-point, away from Γ, VASP relaxed twelve defect structures with PBEsol, and then, with r²SCAN, the best at each charge that the defect held. A relaxation stops, often at its first step in the second functional, once it is predicted to gain under 4 meV more in the first or 8 meV in the second, and that gain is counted. One that runs out of steps may have up to 50 meV left. The size correction (after Kumagai and Oba) uses a static permittivity of 5.8 to 7.6 by axis. Of two sites it is on the one that is lowest at a charge of −1, by 0.15 eV in PBEsol. Its other charges were started only there, and on another site its levels may differ.", "The remaining notes are on the crystal's structure and ground state.", "The gap in r²SCAN is typically 20 to 30% too narrow, by our tests."], "caution": "Some of these results are doubtful; see the notes after them.", "values": {"host_band_gap_eV": 6.71, "stable_charges": [0, -1], "transition_levels": [{"charges": "0/-1", "above_valence_band_eV": 1.54, "below_conduction_band_eV": 5.17}], "formation_energy_with_fermi_level_at_valence_band_top_eV": {"0": 2.45, "-1": 3.99}, "formation_energy_with_fermi_level_in_mid_gap_eV": 0.63, "growth_for_these_energies": {"favours_the_defect": "most", "chemical_potentials_from_elements_at_0_K_eV": {"Al": -6.9, "Si": -7.02}, "in_equilibrium_with": ["O₂ gas at 1000 K and 1 bar", "solid KAlSi₃O₈ from the Materials Project", "solid KAlSiO₄ from the Materials Project", "solid NaYSiO₄ from the Materials Project", "solid KNa₃Al₄Si₄O₁₆ from the Materials Project"]}, "unpaired_electrons": {"0": 1, "-1": 0}, "capture_of_a_carrier": {"charge_before": 0, "captures": "electron", "zero_phonon_line_eV": 5.17, "relaxation_energy_eV": null, "mean_phonon_energy_meV": null, "huang_rhys_factor": null, "classical_barrier_to_nonradiative_capture_eV": null, "emission_peak_if_radiative_eV": null, "emission_width_at_300_K_eV": null}}, "structure": {"cell": {"a": 8.567, "b": 14.973, "c": 10.611}, "sites": [["K", "4e", 0, 0.25, 0.1803], ["Na", "8g", 0.25, 0.508, 0.25], ["Y", "4a", 0, 0, 0], ["Si", "8h", 0, 0.15, 0.7154], ["Si", "16j", 0.1722, 0.1456, 0.4686], ["O", "4e", 0, 0.25, 0.7749], ["O", "8h", 0, 0.0724, 0.8163], ["O", "8h", 0, 0.1202, 0.408], ["O", "8i", 0.2043, 0.25, 0.429], ["O", "16j", 0.1526, 0.1391, 0.6218], ["O", "16j", 0.1906, 0.0862, 0.0847]], "relaxed_in": "r²SCAN", "starting_structure": "a calculated one from the Materials Project"}, "ground_state": {"method": "r²SCAN", "program": "our DFT code", "energy_above_hull_meV_per_atom": 0, "magnetic_order": "none"}, "notes_on_the_results": {"notes": ["Aligned by the mean electrostatic potential, HSE06's valence-band top lies 0.84 eV below r²SCAN's, and its conduction-band bottom 0.28 eV above r²SCAN's, whose gap is 5.60 eV with the supercell's settings. Unless it is said below, a deep level stays put while those edges move, so its depth changes by that edge's shift.", "The formation energies and levels are from single points in our DFT code with r²SCAN, at the same k-point, on the structures that VASP relaxed: the perfect cell's and the defect's at charges of 0 and −1. The elements' energies are our DFT code's too, as the chemical potentials are. The structures, the spins, the orbitals that decide which states count and the relaxation that follows a capture are VASP's. So are r²SCAN's own gap and band edges above. Any other structure's energy is VASP's, plus the two codes' difference at the nearest of those charges.", "At a charge of −1, it has 4 O at 1.70 to 1.77 Å, where Si had 4 O at 1.58 to 1.65 Å. At a charge of 0, with one unpaired electron and 70% of the atoms' spin on one O, it has 4 O at 1.72 to 1.77 Å, where Si had 4 O at 1.58 to 1.65 Å.", "At a charge of 0 the defect can capture an electron from the conduction-band bottom, which frees 5.17 eV. The energy that the atoms then give to phonons is too sensitive to the small forces that were left on the initial structure, so it isn't given, and nor is what follows from it. Any error in HSE06's gap passes into these energies.", "O₂ is taken as no richer than at 1000 K and 1 bar, and all else is at 0 K. With the Fermi level less than 2.72 eV below the conduction-band bottom its energy is below zero, so it would form until it had pushed the Fermi level back.", "Only the nearest neighbours are listed, so longer bonds may be left out. HSE06 often makes so wide a gap too narrow, by a few tenths of an eV or, in the widest, by over 2 eV, so levels may lie further from one edge or both than is given, and one just inside the true gap may be missed. The edges' error also passes into the formation energies of charged states, and of those with a shallow or localised carrier."]}, "run_times": {"this_property": ["Our DFT code, r²SCAN single point (50 atoms, 16 k-points): 23 s on 4 vCPUs (AMD EPYC).", "Our DFT code, HSE06 single point with band energies (50 atoms, 16 k-points, bands at 2 k-points): 3.1 min on 32 vCPUs (AMD EPYC).", "Our DFT code, r²SCAN single point with band energies (50 atoms, 36 k-points, bands at 4 k-points): 26 s on 16 vCPUs (AMD EPYC).", "Our DFT code, r²SCAN DFPT Γ-point phonons, permittivity and Born charges with their ground state (50 atoms, 16 k-points, further k-points of its own for the field's response): 2.2 min on 16 vCPUs (AMD EPYC).", "pydefect, finite-size charge corrections, 13 runs: 2 to 4 s each on 4 vCPUs, summing to 38 s.", "Our DFT code, r²SCAN single point, 3 runs (100 atoms, 1 k-point): from 14 s to 83 s (spin-polarised) on 4 vCPUs (Intel Xeon), summing to 2.2 min.", "Its runs, timed or not, include those on the perfect crystal, and any on an element, but not those behind its hull of competing phases."]}}